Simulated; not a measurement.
{"formula": "Ag3PO4", "space_group": "P-43n", "property": "point defect", "of": {"defect": "O vacancy"}, "method": {"name": "r²SCAN supercell at one k-point, searched from several starting structures in PBEsol, corrected for its size, and set against HSE06's band edges", "program": "VASP 6.6.1, with our DFT code for the band edges and the permittivity, and pydefect 0.10.1 for the correction", "known_error": "Seven anion vacancies' levels were 0.6 eV from measured ones on average; formation energies were 0.5 eV off for Schottky and Frenkel pairs, nearly all in halides, and a like calculation of neutral oxygen vacancies was 0.8 eV off."}, "notes": ["The remaining notes are on the crystal's structure and ground state.", "A real form can lie above another if it is made at high pressure or temperature. DFT can also misrank two forms, as r²SCAN puts rutile above anatase, and hcp Co above bcc.", "r²SCAN puts Cu's and Ag's filled d levels too high, so such a compound's gap is typically 0.8 to 1.5 eV too narrow, and can close."], "caution": "Some of these results are doubtful; see the notes after them.", "values": {"stable_charges": null, "transition_levels": null, "formation_energy_with_fermi_level_at_valence_band_top_eV": null, "formation_energy_with_fermi_level_in_mid_gap_eV": null}, "structure": {"cell": {"a": 6.019}, "sites": [["Ag", "6c", 0.25, 0.5, 0], ["P", "2a", 0, 0, 0], ["O", "8e", 0.1488, 0.1488, 0.1488]], "relaxed_in": "r²SCAN", "starting_structure": "a measured one from the Crystallography Open Database"}, "ground_state": {"method": "r²SCAN", "program": "our DFT code", "energy_above_hull_meV_per_atom": 12, "magnetic_order": "none"}, "notes_on_the_results": {"notes": ["By its imaginary polar vibration the perfect crystal would distort at 0 K, and these numbers are for the undistorted form.", "Charges from +2 to 0 were calculated, in a supercell of 64 atoms whose images lie 10.4 Å apart. There, at one mean-value k-point, away from Γ, VASP relaxed two defect structures with PBEsol, and then, with r²SCAN, the best at each charge that the defect held. A relaxation stops, often at its first step in the second functional, once it is predicted to gain under 4 meV more in the first or 8 meV in the second, and that gain is counted. One that runs out of steps may have up to 50 meV left. The size correction (after Kumagai and Oba) uses a static permittivity taken as 33. In our DFT code's perturbation theory with r²SCAN a polar vibration is imaginary, at 30i cm⁻¹, so the crystal has no static permittivity of its own, and that vibration is taken as real and very soft.", "The band edges are HSE06's, by our DFT code, 1.8 eV apart. Aligned by the mean electrostatic potential, HSE06's valence-band top lies 0.85 eV below r²SCAN's, and its conduction-band bottom 0.37 eV above r²SCAN's, whose gap is 0.56 eV with the supercell's settings. Unless it is said below, a deep level stays put while those edges move, so its depth changes by that edge's shift.", "The defect's levels aren't settled, since at a charge of +2 and 0 the whole cell rearranged. Started from the same rearrangement, the perfect supercell falls by 0.58 eV in PBEsol, so at the search's rough settings the crystal itself isn't stable.", "These further numbers aren't settled. A state at a charge of 0 isn't counted, since the whole cell rearranged. r²SCAN has only that state, and so no level. The formation energy in mid-gap is then 1.76 eV, under the conditions of growth that favour the defect most.", "The remaining notes are on the crystal's structure and ground state.", "The crystal lies 12 meV per atom above another structure of this formula, one built by analogy with a form of Ag₃VO₄, in space group C2/c."]}, "run_times": {"this_property": ["Our DFT code, r²SCAN single point (16 atoms, 54 k-points): 9 s on 4 vCPUs (AMD EPYC).", "Our DFT code, HSE06 single point with band energies (16 atoms, 5×5×5 k-mesh, bands at 1 k-point): 52 s on 16 vCPUs (AMD EPYC).", "Our DFT code, r²SCAN single point with band energies (16 atoms, 5×5×5 k-mesh, bands at 4 k-points): 9 s on 4 vCPUs (AMD EPYC).", "Our DFT code, r²SCAN DFPT Γ-point phonons, permittivity and Born charges with their ground state (16 atoms, 256 k-points, 256-point k-mesh for the density and further k-points of its own for the field's response): 7.8 min on 4 vCPUs (Intel Xeon Platinum 8488C).", "pydefect, finite-size charge corrections: 2 s on 4 vCPUs (AMD EPYC).", "Its runs, timed or not, include those on the perfect crystal, and any on an element, but not those behind its hull of competing phases."]}}